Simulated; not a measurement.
{"formula": "KPuTe4", "space_group": "P4/nbm", "property": "magnetic ground state among collinear orders", "method": {"name": "r²SCAN+rVV10", "program": "dft", "known_error": "On compounds of Ce, Yb and the actinides in our tests, it told rightly whether a magnet has a net moment or is an antiferromagnet in 29 of 41, and gave moments to 30 of 43 that have no magnetic order."}, "notes": ["The moments are spins alone, and a site's is that within a sphere whose radius is about 0.4 of its atom's shortest bond.", "The values with spin–orbit coupling rest on a further run, with no atom moved and the spins started along c. All the others leave it out. A small change in an actinide's spin doesn't show that the coupling matters little.", "A partly filled 5f shell has several states in r²SCAN, and a calculation can end in one that is up to 0.1 eV per atom above the lowest, with another gap and another ranking of the magnetic orders.", "The moments on plutonium are the spins alone, without the orbital moment, which opposes the spin and is usually as large or larger. The real moments on plutonium, and their order, may be quite different, or they may vanish. With five 5f electrons plutonium's real moment is about 1 μB at most, and with six it is zero, so a larger spin here doesn't mean a larger real moment.", "With moments on an open 5f shell, the gap in r²SCAN+rVV10 was typically one to two thirds of HSE06's in our tests, both without spin–orbit coupling, which may narrow them.", "With spin–orbit coupling a gap in r²SCAN+rVV10 is usually too narrow, so it needn't be nearer the real one than the gap without."], "caution": "Some of these results are doubtful; see the notes after them.", "values": {"magnetic_order": "antiferromagnetic", "kind_of_order_is_decided_in_this_method": true, "net_moment_μB_per_formula_unit": 0.0, "site_moments_μB": {"Pu": [4.99, -4.99], "Te": [0.04, -0.04, 0.0]}, "with_spin_orbit": {"sizes_of_spin_moments_μB": {"Pu": 4.8}}, "without_it_on_the_same_k_points": {"sizes_of_spin_moments_μB": {"Pu": 4.99}}, "list_of_orders_from_another_structure_or_filling": [{"order": "the ground state's order (spins opposed in half of the Pu–Pu pairs at 4.84 Å, half at 6.85 Å and all at 8.72 Å)", "energy_meV_per_magnetic_atom": -149}, {"order": "spins opposed in half of the Pu–Pu pairs at 4.84 Å, half at 6.85 Å and none at 8.72 Å", "energy_meV_per_magnetic_atom": -148}, {"order": "spins opposed in half of the Pu–Pu pairs at 4.84 Å, all at 6.85 Å and none at 8.72 Å", "energy_meV_per_magnetic_atom": -88}, {"order": "spins opposed in half of the Pu–Pu pairs at 4.84 Å, all at 6.85 Å and all at 8.72 Å", "energy_meV_per_magnetic_atom": -88}, {"order": "spins opposed in all of the Pu–Pu pairs at 4.84 Å, none at 6.85 Å and all at 8.72 Å", "energy_meV_per_magnetic_atom": -29}, {"order": "parallel spins", "energy_meV_per_magnetic_atom": 0}]}, "structure": {"origin_choice": 2, "cell": {"a": 6.883, "c": 8.682}, "sites": [["K", "2a", 0.25, 0.25, 0], ["Pu", "2b", 0.25, 0.25, 0.5], ["Te", "8m", 0.1067, 0.8933, 0.2835]], "relaxed_in": "r²SCAN+rVV10", "starting_structure": "a calculated one from the Alexandria database"}, "ground_state": {"method": "r²SCAN+rVV10", "program": "dft", "energy_above_hull_meV_per_atom": 0}, "notes_on_the_results": {"notes": ["By their coarse meshes of k-points, the list's energies can be several meV off.", "Spins are opposed in half of the Pu–Pu pairs at 4.87 Å and in half at 6.88 Å. The spins form (101) layers 2.7 Å apart, two up and two down.", "This is the lowest state found from ten collinear starts. The list's distances and energies, per Pu, are from rougher runs with fewer k-points, on the structure to which parallel spins first relaxed. With the two compared states relaxed and with the full k-points, this state lies 8.7 meV per Pu below parallel spins. The list leaves out further states, from +0.1 up. In the list, the states at −29 and 0 are metals.", "Parallel spins gain 145 meV per Pu on leaving the crystal's symmetry, under which the electrons share a degenerate level's orbitals equally. That comes from filling some of those orbitals rather than others, together with the distortion, and mostly from the filling if the atoms hardly move. The comparison of the orders allows for it.", "Spin–orbit coupling, which the search of orders leaves out, splits an f shell's levels by itself, so the real crystal may gain nothing by distorting.", "The list is from before parallel spins gained 145 meV per Pu, so its differences hold much of that gain, and aren't couplings of the spins.", "The ground state's band edges weren't searched for again with spin–orbit coupling, so its gap with that may be too wide."]}}